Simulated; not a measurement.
{"formula": "Y6GeTe3S2", "space_group": "C2/m", "property": "electric field gradients and quadrupole couplings", "method": {"name": "r²SCAN+rVV10", "program": "dft", "known_error": "In our tests on 74 crystals, 83 quadrupole couplings of various elements lay typically 10% from the measured ones, and within 25% four times in five, though small ones can be far off."}, "notes": ["The gradients are for atoms at rest. Vzz is the tensor's principal value of largest size. A coupling is the size of eQVzz/h, for the isotope's tabulated quadrupole moment Q (Stone, IAEA, INDC(NDS)-0833, 2021). A site's number counts its element's sites in the structure's order.", "Spin–orbit coupling is left out, which can move the gradients at and beside Te. In our tests it moved some heavy elements' by next to nothing, and Bi's in Bi₂Se₃ by over half."], "caution": "Some of these results are doubtful; see the notes after them.", "structure": {"cell": {"a": 7.121, "b": 12.331, "c": 7.39, "beta": 108.7}, "sites": [["Y", "4i", 0.2642, 0, 0.7888], ["Y", "8j", 0.2379, 0.1671, 0.2122], ["Ge", "2a", 0, 0, 0], ["Te", "2d", 0, 0.5, 0.5], ["Te", "4h", 0, 0.1662, 0.5], ["S", "4g", 0, 0.3332, 0]], "relaxed_in": "r²SCAN+rVV10", "starting_structure": "a calculated one from the Alexandria database"}, "values": {"sites": {"Y1": {"Vzz_1e21_V_per_m2": -4.24, "asymmetry": 0.02}, "Y2": {"Vzz_1e21_V_per_m2": -4.28, "asymmetry": 0.01}, "Ge": {"Vzz_1e21_V_per_m2": 0.27, "asymmetry": 0.08, "isotope": "73Ge", "quadrupole_coupling_size_MHz": 1.27, "highest_NQR_line_MHz": 0.212}, "Te1": {"Vzz_1e21_V_per_m2": 6.24, "asymmetry": 0.36}, "Te2": {"Vzz_1e21_V_per_m2": 5.86, "asymmetry": 0.12}, "S": {"Vzz_1e21_V_per_m2": -0.08, "asymmetry": 0.22, "Vzz_axis": "at 56° to its shortest bond (to Y)", "isotope": "33S", "quadrupole_coupling_size_MHz": 0.135, "highest_NQR_line_MHz": 0.068}}}, "ground_state": {"method": "r²SCAN+rVV10", "program": "dft", "energy_above_hull_meV_per_atom": 17, "magnetic_order": "none"}, "notes_on_the_results": {"notes": ["At S, a coarser mesh of k-points changes the gradient by 18%.", "By Löwdin's projections, S's p orbital along the axis of Vzz holds 1.59 electrons, and the two across it 1.57 each on average. These counts move charge from anions to cations, so they compare only between sites with like neighbours, and to about 0.03 electron. In our tests an imbalance of under 0.2 electron followed the gradient poorly.", "At Y1, Y2, Ge, Te1 and Te2, a coarser mesh of k-points may change the gradient by up to a quarter, or by 0.04 × 10²¹ V/m² where it is small."]}, "run_times": {"this_property": ["r²SCAN+rVV10 single point with electric field gradients, 2 runs (12 atoms): 20 s (288 k-points) and 32 s (648 k-points) on 16 vCPUs (AMD EPYC).", "r²SCAN+rVV10 single point (12 atoms, 288 k-points): 26 s on 16 vCPUs (AMD EPYC).", "Together these used 21 vCPU-minutes."]}}